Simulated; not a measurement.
{"formula": "WTeSe", "space_group": "P-6m2", "property": "lattice thermal conductivity", "of": {"temperature_K": 300}, "method": {"name": "the phonons' Boltzmann equation with three-phonon, four-phonon and isotope scattering, and wave-like tunnelling between branches, on forces from r²SCAN+rVV10", "program": "The DFT code, phono3py 4.13 and FourPhonon 1.3, with our own scripts for the force constants", "known_error": "In our test of r²SCAN+rVV10 near 300 K on 14 crystals of layers or chains, and none of molecules, it was typically a factor of 1.4 from the measured value, and mostly too high."}, "notes": ["Te and Se are ordered here on sites with like surroundings, over which a real sample may mix them at random. The conductivity is the ordered model's. Scattering by disorder is left out, so the disordered alloy's may be several times lower, above all where it mixes unlike masses.", "The conductivity is a mean over directions, for the perfect lattice as it is at 0 K, whether or not that survives to this temperature.", "The force constants were fitted to the forces in 124 randomly displaced supercells, with Born charges found by perturbation theory with r²SCAN.", "Across weak bonds the value is the least sure: in three layered crystals, other random supercells moved it by 11 to 24%, and the ratio of the best direction to the worst by up to 37%.", "The strongest bonds set the cubic forces' share, which says little of a loosely held atom.", "The carriers' medians are weighted by the heat that each mode carries, and that of the free path needn't be the product of the other two. These medians follow whichever modes still carry the heat, so more scattering can raise them.", "The carriers' speed along a direction is only its part that way, and the figures that name no direction are of the mean.", "Branches are counted from the lowest at each wavevector.", "The phonons' mesh has 2,205 wavevectors, and a listed mode's share of the heat is that of all its equivalent wavevectors together. The modes nearest Γ also stand for the longer waves that the mesh misses, so their shares, and those of the lowest frequencies, depend on the mesh.", "The grains' walls are taken to scatter every phonon. The values by axis within one grain include tunnelling.", "An element's sites are numbered in the order in which the structure lists them.", "Wavevectors q are in the reciprocal axes of the conventional cell.", "The values leave out spin–orbit coupling.", "The remaining notes are on the crystal's structure and ground state.", "The ground state's two gaps alone don't show whether spin–orbit coupling has inverted the bands.", "Without spin–orbit coupling, a narrow gap in r²SCAN+rVV10 of a compound of Sb, Te, Hg or Tl can be too wide as well as too narrow.", "With spin–orbit coupling a gap in r²SCAN+rVV10 is usually too narrow, unless the bands are inverted, so it needn't be nearer the real one than the gap without."], "structure": {"cell": {"a": 3.412, "c": 13.705}, "sites": [["W", "1a", 0, 0, 0], ["W", "1d", "1/3", "2/3", 0.5], ["Te", "2g", 0, 0, 0.365], ["Se", "2h", "1/3", "2/3", 0.1188]], "relaxed_in": "r²SCAN+rVV10", "starting_structure": "a calculated one from the Alexandria database"}, "values": {"conductivity_W_per_m_K": 23, "conductivity_by_axis_W_per_m_K": {"a": 34, "b": 34, "c": 1.3}, "isotopically_pure_conductivity_W_per_m_K": 24, "conductivity_in_100_nm_grains_W_per_m_K": 11, "conductivity_by_axis_within_one_100_nm_grain_W_per_m_K": {"a": 16, "b": 16, "c": 0.41}, "frequency_below_which_heat_is_carried_in_100_nm_grains_cm-1": {"50%": 73, "90%": 111}, "percent_of_heat_by_the_lowest_three_branches_in_100_nm_grains": 45, "lattice_thermal_diffusivity_mm2_per_s": 14, "isochoric_heat_capacity_MJ_per_m3_K": 1.7, "heat_carriers": {"median_free_path_nm": 110, "median_speed_km_per_s": 2.3, "median_lifetime_ps": 41, "percent_of_heat_capacity_that_carries_half_the_heat": 4.0}, "heat_carriers_along_the_best_direction": {"median_speed_km_per_s": 1.9, "median_lifetime_ps": 41, "percent_of_heat_capacity_that_carries_half_the_heat": 2.6}, "heat_carriers_along_the_worst_direction": {"median_speed_km_per_s": 1.3, "median_lifetime_ps": 110, "percent_of_heat_capacity_that_carries_half_the_heat": 0.09}, "frequency_below_which_heat_is_carried_cm-1": {"50%": 62, "90%": 100}, "percent_of_heat_by_frequency_cm-1": {"0 to 20": 6, "20 to 40": 20, "40 to 60": 23, "60 to 80": 25, "80 to 100": 16, "100 to 120": 6, "over 120": 4}, "percent_of_heat_by_branch": {"1": 14, "2": 15, "3": 17, "4": 16, "5": 17, "6": 18, "7 to 18": 3}, "modes_that_carry_the_most_heat": [{"branch": 3, "at": "q = (1/21, 0, 1/5)", "equivalent_wavevectors": 12, "frequency_cm-1": 24, "speed_km_per_s": 3.9, "lifetime_ps": 150, "percent_of_heat": 2.6}, {"branch": 3, "at": "q = (1/21, 0, 0)", "equivalent_wavevectors": 6, "frequency_cm-1": 23, "speed_km_per_s": 4.1, "lifetime_ps": 180, "percent_of_heat": 1.9}, {"branch": 6, "at": "q = (2/21, 1/21, 2/5)", "equivalent_wavevectors": 24, "frequency_cm-1": 59, "speed_km_per_s": 3.5, "lifetime_ps": 50, "percent_of_heat": 1.2}, {"branch": 2, "at": "q = (1/21, 0, 1/5)", "equivalent_wavevectors": 12, "frequency_cm-1": 16, "speed_km_per_s": 2.5, "lifetime_ps": 170, "percent_of_heat": 1.2}, {"branch": 6, "at": "q = (1/7, 1/21, 2/5)", "equivalent_wavevectors": 24, "frequency_cm-1": 77, "speed_km_per_s": 3.2, "lifetime_ps": 61, "percent_of_heat": 1.1}, {"branch": 6, "at": "q = (1/7, 1/21, 1/5)", "equivalent_wavevectors": 24, "frequency_cm-1": 77, "speed_km_per_s": 3.2, "lifetime_ps": 60, "percent_of_heat": 1.1}, {"branch": 6, "at": "q = (2/21, 1/21, 1/5)", "equivalent_wavevectors": 24, "frequency_cm-1": 60, "speed_km_per_s": 3.4, "lifetime_ps": 47, "percent_of_heat": 1.1}, {"branch": 2, "at": "q = (1/21, 0, 0)", "equivalent_wavevectors": 6, "frequency_cm-1": 14, "speed_km_per_s": 2.6, "lifetime_ps": 220, "percent_of_heat": 1.0}], "heat_capacity_weighted_anharmonic_linewidth_percent_of_frequency": 0.28, "cubic_forces_at_classical_thermal_displacements_percent_of_harmonic": 13, "four_phonon_percent_of_heat_carrying_phonons_scattering": 4, "tunnelling_percent_of_conductivity": 0}, "ground_state": {"method": "r²SCAN+rVV10", "program": "dft", "energy_above_hull_meV_per_atom": 49, "magnetic_order": "none"}, "notes_on_the_results": {"notes": ["The conductivity would be 6% higher without four-phonon scattering, and 14% lower in the relaxation-time approximation.", "Our own correction for the longest sound waves, which phono3py's mesh samples poorly, gives 4% of the conductivity.", "By the fitted force constants, the lowest optical mode at Γ is 22 cm⁻¹, moving the atoms mostly perpendicular to c, with 49% of its kinetic energy on W (30% on W1 and 18% on W2), 26% on Se and 25% on Te; and the lowest mode of the waves that double the cell, at A, is 14 cm⁻¹, moving the atoms mostly perpendicular to c, with 58% of its kinetic energy on Te and 42% on W (42% on W2). Under 40 cm⁻¹ the fit can be off by tens of cm⁻¹, and can hide a weak instability. A mode can be low because its atoms are heavy, so these shares needn't show which atom is held most loosely.", "A separate calculation of its harmonic spectrum, by frozen waves, found no imaginary mode at its own wavevectors.", "The remaining notes are on the crystal's structure and ground state.", "Another structure of this formula, one from Alexandria in space group C2/m, lies 34 meV per atom below the crystal."]}, "run_times": {"this_property": ["Drawing of randomly displaced supercells: 1 s on 4 vCPUs (Intel Xeon).", "r²SCAN+rVV10 single point, 98 runs: from 5 s (24 atoms, 18 k-points) to 41 s (30 atoms, 20 k-points) on 16 vCPUs, summing to 30 min.", "r²SCAN+rVV10 single point, 30 runs (18 atoms): from 26 s (18 k-points) to 42 s (20 k-points) on 4 vCPUs (Intel Xeon), summing to 16 min.", "r²SCAN DFPT permittivity and Born charges with their ground state (6 atoms, 363 k-points, 900-point k-mesh for the density and further k-points of its own for the field's response): 54 s on 16 vCPUs (Intel Xeon).", "phono3py and FourPhonon, phonon Boltzmann transport with three-phonon scattering and randomly sampled four-phonon processes, after a fit of force constants to given forces (6 atoms, 2,205 three-phonon q-points): 4.5 min on 16 vCPUs (Intel Xeon).", "Together these used 11 vCPU-hours."]}}